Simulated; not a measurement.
{"formula": "Rb2Cu(CO3)2", "space_group": "C2/m", "property": "magnetic ground state among collinear orders", "method": {"name": "r²SCAN+U (U = 3 eV on Cu)", "program": "dft", "known_error": "It can choose the wrong order, or give one to a crystal that really has none, and on three antiferromagnets of divalent Cu in our tests, r²SCAN with a U made the strongest coupling 1.3 to 1.9 times the measured one. Its competing phases and elements may have used any of our builds. Put on one zero, their energies agreed within 0.13 meV per atom in nine of ten, but about one magnetic run in fifty ended in another state."}, "notes": ["The moments are spins alone, and a site's is that within a sphere whose radius is about 0.4 of its atom's shortest bond.", "A label such as O2 counts that element's sites, in the structure's order.", "In our tests on ten oxides and oxychlorides of divalent Cu, the gap in r²SCAN with a U missed measured ones by 0.4 eV on average, and was from 1.0 too narrow to 0.4 too wide."], "caution": "Some of these results are doubtful; see the notes after them.", "values": {"magnetic_order": "antiferromagnetic", "kind_of_order_is_decided_in_this_method": true, "net_moment_μB_per_formula_unit": 0.0, "site_moments_μB": {"Cu": [0.66, -0.66], "O2": [0.04, -0.04]}, "list_of_orders": [{"order": "the ground state's order (spins opposed in all of the Cu–Cu pairs at 4.92 Å, half at 6.38 Å and none at 6.53 Å)", "energy_meV_per_magnetic_atom": -60}, {"order": "spins opposed in all of the Cu–Cu pairs at 4.92 Å, half at 6.38 Å and all at 6.53 Å", "energy_meV_per_magnetic_atom": -59}, {"order": "spins opposed in none of the Cu–Cu pairs at 4.92 Å, none at 6.38 Å and all at 6.53 Å", "energy_meV_per_magnetic_atom": 0.0}, {"order": "spins opposed in none of the Cu–Cu pairs at 4.92 Å, all at 6.38 Å and all at 6.53 Å", "energy_meV_per_magnetic_atom": 0.0}, {"order": "parallel spins", "energy_meV_per_magnetic_atom": 0}]}, "structure": {"cell": {"a": 11.786, "b": 4.919, "c": 6.527, "beta": 117}, "sites": [["Rb", "4i", 0.1893, 0, 0.6894], ["Cu", "2a", 0, 0, 0], ["C", "4i", 0.4943, 0, 0.2097], ["O", "4i", 0.3783, 0, 0.1583], ["O", "8j", 0.0594, 0.2747, 0.2407]], "relaxed_in": "r²SCAN+U (U = 3 eV on Cu)", "starting_structure": "a calculated one from the Alexandria database"}, "ground_state": {"method": "r²SCAN+U", "program": "dft", "energy_above_hull_meV_per_atom": 12}, "notes_on_the_results": {"notes": ["By their coarse meshes of k-points, the list's energies can be several meV off.", "The crystal lies 12 meV per atom above another structure of this formula, one built by analogy with a form of K₂CuC₂O₆, in space group Fdd2.", "Spins are opposed in all of the Cu–Cu pairs at 4.92 Å and in half at 6.39 Å. The spins form alternating (110) layers, 4.5 Å apart.", "This is the lowest state found from seven collinear starts. The list's distances and energies, per Cu, are from rougher runs with fewer k-points, on the structure relaxed from parallel spins. With the two compared states relaxed and with the full k-points, this state lies 60 meV per Cu below parallel spins. The list leaves out further states, from 0.0 up.", "The electrons with a U may settle in several states, and this is the lowest that a search found in this cell."]}}